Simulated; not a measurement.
{"formula": "LaY6Al2", "space_group": "C2/m", "property": "electric field gradients and quadrupole couplings", "method": {"name": "r²SCAN", "program": "dft", "known_error": "These runs use the DFT code's usual PAW data, as the ground state did."}, "notes": ["The gradients are for atoms at rest. Vzz is the tensor's principal value of largest size. A coupling is the size of eQVzz/h, for the isotope's tabulated quadrupole moment Q (Stone, IAEA, INDC(NDS)-0833, 2021). A site's number counts its element's sites in the structure's order.", "The gradients are those of the magnetic state, whose order, uneven filling of the orbitals or slight distortion can give a site a gradient or an asymmetry that the structure's symmetry forbids. Where it makes a site's atoms differ, the largest is given. An NQR line leaves out the hyperfine field of that order, which would split it."], "caution": "Some of these results are doubtful; see the notes after them.", "structure": {"cell": {"a": 12.739, "b": 3.701, "c": 12.088, "beta": 108.57}, "sites": [["La", "2a", 0, 0, 0], ["Y", "4i", 0.0225, 0, 0.332], ["Y", "4i", 0.3068, 0, 0.1283], ["Y", "4i", 0.3124, 0, 0.4132], ["Al", "4i", 0.3458, 0, 0.7809]], "relaxed_in": "r²SCAN", "starting_structure": "a calculated one from the Alexandria database"}, "values": {"sites": {"La": {"Vzz_1e21_V_per_m2": -8.4, "asymmetry": 0.31, "isotope": "139La", "quadrupole_coupling_size_MHz": 41.8, "highest_NQR_line_MHz": 8.87}, "Y1": {"Vzz_1e21_V_per_m2": 1.27, "asymmetry": 0.28}, "Y2": {"Vzz_1e21_V_per_m2": 2.01, "asymmetry": 0.87}, "Y3": {"Vzz_1e21_V_per_m2": 1.67, "asymmetry": 0.6}, "Al": {"Vzz_1e21_V_per_m2": 0.27, "asymmetry": 0.5, "Vzz_axis": "along b", "isotope": "27Al", "quadrupole_coupling_size_MHz": 0.942, "highest_NQR_line_MHz": 0.271}}}, "ground_state": {"method": "r²SCAN", "program": "dft", "energy_above_hull_meV_per_atom": 46, "magnetic_order": "antiferromagnetic"}, "notes_on_the_results": {"notes": ["By Löwdin's projections in the DFT code, Al's p orbital along the axis of Vzz holds 0.75 electrons, and the two across it 0.85 each on average. These counts move charge from anions to cations, so they compare only between sites with like neighbours, and to about 0.03 electron. In our tests an imbalance of under 0.2 electron followed the gradient poorly.", "At La, Y1, Y2 and Y3, a coarser mesh of k-points may change the gradient by up to a quarter, or by 0.04 × 10²¹ V/m² where it is small.", "Where the asymmetry is near 1, Vzz's sign and axis say little.", "The remaining notes are on the crystal's structure and ground state.", "DFT often gives a metal weak moments that the real one lacks, so this one's may not be real."]}, "run_times": {"this_property": ["r²SCAN single point with electric field gradients (18 atoms, 400 k-points, spin-polarised): 3.7 min on 16 vCPUs (Intel Xeon).", "r²SCAN single point with electric field gradients on a coarser k-mesh as a check (18 atoms, 225 k-points, spin-polarised): 81 s on 16 vCPUs (Intel Xeon).", "r²SCAN single point, 2 runs (18 atoms, 196 k-points, spin-polarised): 2.6 to 6.3 min each on 16 vCPUs (AMD EPYC).", "Together these used 3.7 vCPU-hours."]}}